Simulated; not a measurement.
{"formula": "LiClO4·H2O", "space_group": "C2/c", "property": "refractive index and optical absorption", "method": {"name": "r²SCAN by independent particles, moved to HSE06's gap, without excitons, local fields, phonons or spin–orbit coupling", "program": "dft", "known_error": "In our tests on 54 crystals with direct gaps over 1.2 eV, it missed the refractive index measured below the gap by 3% on average, while Abbe numbers were about a quarter too high, and absorption near the edge was often only half the measured."}, "notes": ["The onsets share the error of HSE06's gap. In our tests on 19 crystals other than halides to which it gave over 6 eV, HSE06 missed the measured gap, mostly an edge of absorption, by 0.65 eV on average, and was usually too narrow.", "The remaining notes are on the crystal's structure and ground state.", "The gap in r²SCAN is typically 20 to 30% too narrow, by our tests."], "structure": {"cell": {"a": 14.248, "b": 5.31, "c": 10.289, "beta": 111.57}, "sites": [["Li", "4c", 0.25, 0.25, 0], ["Li", "4e", 0, 0.5706, 0.25], ["H", "8f", 0.0985, 0.451, 0.0169], ["H", "8f", 0.1409, 0.3575, 0.4392], ["Cl", "8f", 0.1297, 0.0497, 0.2086], ["O", "8f", 0.0668, 0.1689, 0.6566], ["O", "8f", 0.0696, 0.2766, 0.163], ["O", "8f", 0.1213, 0.4674, 0.9392], ["O", "8f", 0.1707, 0.0454, 0.3605], ["O", "8f", 0.2106, 0.0504, 0.1562]], "relaxed_in": "r²SCAN", "starting_structure": "a calculated one from the Materials Project"}, "values": {"refractive_index_at_long_wavelengths": 1.56, "electronic_permittivity": 2.44, "refractive_index_at_589_nm": 1.57, "refractive_index_at_589_nm_by_polarisation": {"at 40° from a": 1.56, "along b": 1.58, "at 18° from c": 1.58}, "birefringence_at_long_wavelengths": 0.028, "birefringence_at_589_nm": 0.029, "abbe_number": 80, "onset_of_direct_absorption_at_1_per_μm_eV": 8.76, "onset_above_band_gap_eV": 0.74, "onset_of_direct_absorption_at_10_per_μm_eV": 9.33, "direct_absorption_at_589_nm_per_μm": 0, "efficiency_of_an_ideal_solar_cell_0.5_μm_thick_by_direct_absorption_percent": 0.0}, "ground_state": {"method": "r²SCAN", "program": "dft", "energy_above_hull_meV_per_atom": 34, "magnetic_order": "none"}, "notes_on_the_results": {"notes": ["Every transition is moved up by 1.32 eV, which makes the least direct gap 8.05 eV, as in HSE06. The band gap in HSE06 is 8.02 eV, and without phonons nothing is absorbed between the two.", "The transition across r²SCAN's least direct gap, at Γ, is weak: its Kane energy 2|p|²/m is 0.03 eV, as a mean over polarisations. That is summed over the 2 transitions within about 0.03 eV of the lowest. The first transition at that point whose mean Kane energy is 1 eV or more lies 1.12 eV higher.", "Direct absorption that is under 1 per μm, but can still matter in a thick piece, begins at the least direct gap of 8.05 eV.", "Some polarisation reaches 1 per μm at 8.69 eV, and at 8.92 eV all of them do, a spread of 0.22 eV.", "Up to 15 eV, the mean ε₂, smoothed, has peaks of 4.7 at 10.4 eV and 3.6 at 12.8 eV."]}, "run_times": {"this_property": ["HSE06 single point with band energies (36 atoms, 20 k-points, bands at 1 k-point): 9.6 min on 16 vCPUs (Intel Xeon).", "r²SCAN single point with independent-particle optics, 2 runs (36 atoms, 60 k-points): 8 s (1 k-point for the optics, 68 empty bands) and 3.4 min (99 empty bands) on 16 vCPUs (AMD EPYC).", "Together these used 3.5 vCPU-hours."]}}